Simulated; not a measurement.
{"formula": "TaNbRhIr", "space_group": "I-4m2", "property": "orbital make-up of the electronic states", "method": {"name": "r²SCAN, with Löwdin's projections of the states", "program": "our DFT code", "known_error": "In our tests on 61 crystals, our DFT code and VASP agreed within 0.05 eV on a centre and 1 point on a share nine times in ten, but another choice of orbitals often changes a share by 10 to 60% of itself, and typically moves a centre by 0.1 eV, or by 0.3 for an early metal's d and 0.7 for a metal's p."}, "notes": ["Our DFT code projects the states on free atoms' orbitals, made orthogonal by Löwdin's method, and our own script averages over energy, so counts and shares are approximate.", "A shell's centre is the mean energy of the middle 80% of its filled states, over all its element's atoms, and its marks are the means around their 10% and 90% points. Its count includes its share of the bonds, so a formally empty shell has one too.", "Energies are from the Fermi level, and states are counted down to −12 eV, or −17 for Ta 5d and Nb 4d. A shell may have gaps between its marks, so its centre is a mean and needn't be a level. Weight in a distant band can pull a mark far out, and the centre too.", "Densities of states are of both spins, and are converged to about 5%, except beside narrow peaks and in dips. Those at the Fermi level are averaged over about 0.1 eV, so beside a steep edge they take in its tail.", "The rest of the states lies in shells that aren't named, such as most elements' outer s, or in no orbital, as between the atoms. Most metals' empty p shells aren't projected on, so their neighbours' counts and shares take in part of that weight.", "These states are calculated without spin–orbit coupling, which would split Ir 5d and Ta 5d."], "values": {"filled_shells": {"Ta 5d": {"electrons_per_atom": 3.9, "centre_eV": -2.71, "lower_mark_eV": -5.2, "upper_mark_eV": -0.4}, "Nb 4d": {"electrons_per_atom": 4.2, "centre_eV": -2.69, "lower_mark_eV": -5.4, "upper_mark_eV": -0.4}, "Rh 4d": {"electrons_per_atom": 8.2, "centre_eV": -3.0, "lower_mark_eV": -5.0, "upper_mark_eV": -1.1}, "Ir 5d": {"electrons_per_atom": 7.9, "centre_eV": -3.37, "lower_mark_eV": -5.1, "upper_mark_eV": -1.3}}, "states_at_the_fermi_level_per_eV_per_atom": 0.68, "mean_states_per_eV_per_atom_in_ranges_from_the_fermi_level": {"−1.5 to 0 eV": 0.94, "−0.3 to 0 eV": 0.8, "0 to 0.3 eV": 0.68, "0 to 1.5 eV": 0.59}, "shares_at_the_fermi_level_percent": {"Nb 4d": 33, "Ta 5d": 29, "Rh 4d": 13, "Ir 5d": 12, "the rest": 13}, "states_at_the_fermi_level_per_eV_per_atom_of_its_element": {"Ta 5d": 0.79, "Nb 4d": 0.88, "Rh 4d": 0.36, "Ir 5d": 0.33}}, "structure": {"cell": {"a": 4.049, "c": 7.672}, "sites": [["Ta", "2a", 0, 0, 0], ["Nb", "2b", 0, 0, 0.5], ["Rh", "2c", 0, 0.5, 0.25], ["Ir", "2d", 0, 0.5, 0.75]], "relaxed_in": "r²SCAN", "starting_structure": "a calculated one from the Alexandria database"}, "ground_state": {"method": "r²SCAN", "program": "our DFT code", "energy_above_hull_meV_per_atom": 39, "magnetic_order": "none"}, "notes_on_the_results": {"notes": ["Within 1.5 eV of the Fermi level the density of states, per eV and atom and averaged over about 0.1 eV, is highest (1.17) at −0.75 eV. Within 1.5 eV of the Fermi level it is lowest (0.42) at +0.85 eV."]}, "run_times": {"this_property": ["Our DFT code, r²SCAN single point with density of states (4 atoms, 10×10×10 k-mesh, 18×18×18 k-mesh for the density of states): 36 s on 4 vCPUs (AMD EPYC)."]}}